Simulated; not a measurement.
{"formula": "Fe2IrGa", "space_group": "P4/mmm", "property": "orbital make-up of the electronic states", "method": {"name": "r²SCAN, with Löwdin's projections of the states", "program": "our DFT code", "known_error": "In our tests on 61 crystals, our DFT code and VASP agreed within 0.05 eV on a centre and 1 point on a share nine times in ten, but another choice of orbitals often changes a share by 10 to 60% of itself, and typically moves a centre by 0.1 eV, or by 0.3 for an early metal's d and 0.7 for a metal's p."}, "notes": ["Our DFT code projects the states on free atoms' orbitals, made orthogonal by Löwdin's method, and our own script averages over energy, so counts and shares are approximate.", "A shell's centre is the mean energy of the middle 80% of its filled states, over all its element's atoms, and its marks are the means around their 10% and 90% points. Its count includes its share of the bonds, so a formally empty shell has one too.", "Energies are from the Fermi level, and states are counted down to −12 eV, or −17 for Ga 4s and Ga 4p. A shell may have gaps between its marks, so its centre is a mean and needn't be a level. Weight in a distant band can pull a mark far out, and the centre too.", "Densities of states are of both spins, and are converged to about 5%, except beside narrow peaks and in dips. Those at the Fermi level are averaged over about 0.1 eV, so beside a steep edge they take in its tail.", "The rest of the states lies in shells that aren't named, such as most elements' outer s, or in no orbital, as between the atoms. Most metals' empty p shells aren't projected on, so their neighbours' counts and shares take in part of that weight.", "These states are calculated without spin–orbit coupling, which would split Ir 5d.", "The remaining notes are on the crystal's structure and ground state.", "r²SCAN puts the magnetic metals Cr, Fe and Co too low in energy beside many of their compounds, so one that has been made can seem unstable, most of all where that element is among its competing phases.", "r²SCAN can give a metal moments that are too large, or that the real one lacks, and can choose the wrong order."], "caution": "The crystal's structure or ground state is in some doubt; see the notes after the results.", "values": {"filled_shells": {"Fe 3d": {"electrons_per_atom": 6.6, "centre_eV": -3.11, "lower_mark_eV": -5.2, "upper_mark_eV": -1.0}, "Ir 5d": {"electrons_per_atom": 8.1, "centre_eV": -3.27, "lower_mark_eV": -5.6, "upper_mark_eV": -1.1}, "Ga 4s": {"electrons_per_atom": 1.3, "centre_eV": -7.83, "lower_mark_eV": -10.0, "upper_mark_eV": -2.4}, "Ga 4p": {"electrons_per_atom": 2.6, "centre_eV": -4.45, "lower_mark_eV": -7.5, "upper_mark_eV": -1.3}}, "states_at_the_fermi_level_per_eV_per_atom": 0.48, "mean_states_per_eV_per_atom_in_ranges_from_the_fermi_level": {"−1.5 to 0 eV": 0.76, "−0.3 to 0 eV": 0.47, "0 to 0.3 eV": 0.48, "0 to 1.5 eV": 0.72}, "shares_at_the_fermi_level_percent": {"Fe 3d": 52, "Ir 5d": 26, "Ga 4p": 8, "Ga 4s": 4, "the rest": 11}, "states_at_the_fermi_level_per_eV_per_atom_of_its_element": {"Fe 3d": 0.5, "Ir 5d": 0.49, "Ga 4s": 0.072, "Ga 4p": 0.14}}, "structure": {"cell": {"a": 3.67, "c": 3.907}, "sites": [["Fe", "2e", 0, 0.5, 0.5], ["Ir", "1a", 0, 0, 0], ["Ga", "1c", 0.5, 0.5, 0]], "relaxed_in": "r²SCAN", "starting_structure": "a calculated one from the Alexandria database"}, "ground_state": {"method": "r²SCAN", "program": "our DFT code", "energy_above_hull_meV_per_atom": 36, "magnetic_order": "ferromagnetic"}, "notes_on_the_results": {"notes": ["Within 1.5 eV of the Fermi level the density of states, per eV and atom and averaged over about 0.1 eV, is highest (1.19) at the lower end of that range. Within 1.5 eV of the Fermi level it is lowest (0.46) at −0.15 eV.", "The remaining notes are on the crystal's structure and ground state.", "Another structure of this formula, one from OQMD in space group F-43m, lies 15 meV per atom below the crystal."]}, "run_times": {"this_property": ["Our DFT code, r²SCAN single point with density of states (4 atoms, 900 k-points, 5,508-point k-mesh for the density of states, spin-polarised): 47 s on 4 vCPUs (Intel Xeon)."]}}